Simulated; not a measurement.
{"formula": "Cu8GeS6", "space_group": "Pmn2_1", "property": "electric field gradients and quadrupole couplings", "method": {"name": "r²SCAN", "program": "dft", "known_error": "In our tests on 74 crystals, 83 quadrupole couplings of various elements lay typically 10% from the measured ones, and within 25% four times in five, though small ones can be far off."}, "notes": ["The gradients are for atoms at rest. Vzz is the tensor's principal value of largest size. A coupling is the size of eQVzz/h, for the isotope's tabulated quadrupole moment Q (Stone, IAEA, INDC(NDS)-0833, 2021). A site's number counts its element's sites in the structure's order.", "The remaining notes are on the crystal's structure and ground state.", "r²SCAN puts Cu's and Ag's filled d levels too high, so such a compound's gap is typically 0.6 to 1.1 eV too narrow, and can close."], "caution": "Some of these results are doubtful; see the notes after them.", "structure": {"cell": {"a": 7.007, "b": 6.947, "c": 9.765}, "sites": [["Cu", "2a", 0, 0.1096, 0], ["Cu", "2a", 0, 0.1993, 0.4339], ["Cu", "4b", 0.208, 0.6239, 0.8316], ["Cu", "4b", 0.2348, 0.665, 0.1076], ["Cu", "4b", 0.205, 0.0188, 0.2298], ["Ge", "2a", 0, 0.7482, 0.4828], ["S", "2a", 0, 0.2784, 0.2153], ["S", "2a", 0, 0.512, 0.6352], ["S", "2a", 0, 0.7776, 0.9808], ["S", "2a", 0, 1.0043, 0.6155], ["S", "4b", 0.2396, 0.258, 0.8597]], "relaxed_in": "r²SCAN", "starting_structure": "a measured one from the Crystallography Open Database"}, "values": {"sites": {"Cu1": {"Vzz_1e21_V_per_m2": -3.36, "asymmetry": 0.11, "Vzz_axis": "at 13° to its shortest bond (to S)", "isotope": "63Cu", "quadrupole_coupling_size_MHz": 17.9, "highest_NQR_line_MHz": 8.95}, "Cu2": {"Vzz_1e21_V_per_m2": -5.16, "asymmetry": 0.06, "Vzz_axis": "towards a neighbouring S", "isotope": "63Cu", "quadrupole_coupling_size_MHz": 27.5, "highest_NQR_line_MHz": 13.7}, "Cu3": {"Vzz_1e21_V_per_m2": -2.12, "asymmetry": 0.94, "Vzz_axis": "towards a neighbouring S", "isotope": "63Cu", "quadrupole_coupling_size_MHz": 11.3, "highest_NQR_line_MHz": 6.41}, "Cu4": {"Vzz_1e21_V_per_m2": -5.43, "asymmetry": 0.86, "Vzz_axis": "at 14° to its shortest bond (to S)", "isotope": "63Cu", "quadrupole_coupling_size_MHz": 28.9, "highest_NQR_line_MHz": 16.1}, "Cu5": {"Vzz_1e21_V_per_m2": 5.03, "asymmetry": 0.01, "Vzz_axis": "at 86° to its shortest bond (to S)", "isotope": "63Cu", "quadrupole_coupling_size_MHz": 26.8, "highest_NQR_line_MHz": 13.4}, "Ge": {"Vzz_1e21_V_per_m2": 2.89, "asymmetry": 0.37, "isotope": "73Ge", "quadrupole_coupling_size_MHz": 13.7, "highest_NQR_line_MHz": 2.26}, "S1": {"Vzz_1e21_V_per_m2": -2.55, "asymmetry": 0.15, "isotope": "33S", "quadrupole_coupling_size_MHz": 4.28, "highest_NQR_line_MHz": 2.15}, "S2": {"Vzz_1e21_V_per_m2": 7.82, "asymmetry": 0.14, "isotope": "33S", "quadrupole_coupling_size_MHz": 13.1, "highest_NQR_line_MHz": 6.58}, "S3": {"Vzz_1e21_V_per_m2": -3.6, "asymmetry": 0.62, "isotope": "33S", "quadrupole_coupling_size_MHz": 6.04, "highest_NQR_line_MHz": 3.21}, "S4": {"Vzz_1e21_V_per_m2": 7.79, "asymmetry": 0.08, "isotope": "33S", "quadrupole_coupling_size_MHz": 13.1, "highest_NQR_line_MHz": 6.54}, "S5": {"Vzz_1e21_V_per_m2": 9.88, "asymmetry": 0.09, "isotope": "33S", "quadrupole_coupling_size_MHz": 16.6, "highest_NQR_line_MHz": 8.3}}}, "ground_state": {"method": "r²SCAN", "program": "dft", "energy_above_hull_meV_per_atom": 71, "magnetic_order": "none"}, "notes_on_the_results": {"notes": ["By Löwdin's projections, Cu2's d orbitals hold 9.79 electrons, and dxy + dx²−y² − (dxz + dyz)/2 − dz² is +0.11, with z along the axis of Vzz; Cu4's d orbitals hold 9.80 electrons, and dxy + dx²−y² − (dxz + dyz)/2 − dz² is +0.10, with z along the axis of Vzz; Cu5's d orbitals hold 9.81 electrons, and dxy + dx²−y² − (dxz + dyz)/2 − dz² is −0.04, with z along the axis of Vzz. These counts move charge from anions to cations, so they compare only between sites with like neighbours, and to about 0.03 electron. A positive imbalance makes Vzz more positive, but uneven p orbitals, which aren't counted, often outweigh it.", "Where the asymmetry is near 1, Vzz's sign and axis say little."]}, "run_times": {"this_property": ["r²SCAN single point with electric field gradients (30 atoms, 90 k-points): 31 s on 16 vCPUs (AMD EPYC).", "r²SCAN single point (30 atoms, 90 k-points): 63 s on 16 vCPUs (AMD EPYC).", "Together these used 25 vCPU-minutes."]}}